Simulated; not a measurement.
{"formula": "Ni4Au2Sn7", "space_group": "C2/m", "property": "Mössbauer parameters", "of": {"nucleus": "197Au"}, "method": {"name": "r²SCAN", "program": "dft", "known_error": "Those of linear gold(I) were 11 to 38% too small, and those of square-planar gold(III) up to 1.9 mm/s off, most of all where the measured one is near zero."}, "notes": ["Spin–orbit coupling is left out, which can move the gradients at and beside Au and Sn. In our tests it moved some heavy elements' by next to nothing, and Bi's in Bi₂Se₃ by over half.", "Where the asymmetry is near 1, the signs and Vzz's axis say little."], "structure": {"cell": {"a": 14.487, "b": 4.191, "c": 9.05, "beta": 114.07}, "sites": [["Ni", "4i", 0.1642, 0, 0.6041], ["Ni", "4i", 0.4922, 0, 0.1624], ["Au", "4i", 0.3298, 0, 0.8865], ["Sn", "2a", 0, 0, 0], ["Sn", "4i", 0.0047, 0, 0.6657], ["Sn", "4i", 0.3155, 0, 0.1932], ["Sn", "4i", 0.337, 0, 0.5739]], "relaxed_in": "r²SCAN", "starting_structure": "a guess, made by putting other elements into another crystal's structure, and relaxing or resizing it with learned potentials"}, "values": {"sites": {"Au": {"isomer_shift_mm_per_s": null, "quadrupole_splitting_mm_per_s": -2.64, "Vzz_1e21_V_per_m2": -22.0, "asymmetry": 0.92, "Vzz_axis": "towards a neighbouring Ni"}}}, "ground_state": {"method": "r²SCAN", "program": "dft", "energy_above_hull_meV_per_atom": 27, "magnetic_order": "none"}, "notes_on_the_results": {"notes": ["The parameters are for atoms at rest. Velocities are for the γ ray of 77.3 keV. The splitting has the sign of eQVzz, for the ground level's tabulated quadrupole moment Q of +547 mb (Stone, IAEA, INDC(NDS)-0833, 2021).", "At Au the isomer shift comes out as +2.24 mm/s.", "By Löwdin's projections in the DFT code, Au's d orbitals hold 9.64 electrons, and dxy + dx²−y² − (dxz + dyz)/2 − dz² is +0.02, with z along the axis of Vzz. These counts move charge from anions to cations, so they compare only between sites with like neighbours, and to about 0.03 electron. A positive imbalance makes Vzz more positive, but uneven p orbitals, which aren't counted, often outweigh it.", "The isomer shift is against a source in Pt, from the density at the nucleus by a straight line that is fitted to the measured shifts of 12 sites. It misses those by nearly a fifth of their range, so the shift isn't given as a value."]}, "run_times": {"this_property": ["r²SCAN single point with electric field gradients (13 atoms, 875 k-points): 37 s on 16 vCPUs (Intel Xeon).", "r²SCAN single point with electric field gradients on a coarser k-mesh as a check (13 atoms, 441 k-points): 52 s on 4 vCPUs (Intel Xeon).", "r²SCAN single point (13 atoms, 441 k-points): 22 s on 16 vCPUs (AMD EPYC).", "Together these used 19 vCPU-minutes."]}}